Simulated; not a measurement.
{"formula": "Pd3Zn", "space_group": "Pm-3m", "property": "plasma frequency and Fermi velocity", "method": {"name": "r²SCAN", "program": "The DFT code and BoltzTraP2 26.3.1", "known_error": "In our tests on 28 metals, its plasma frequencies missed the measured ones by 13% in the median and were mostly too high, most of all in the magnets Fe and FeSn, at 1.7 and 2.6 times the measured."}, "notes": ["BoltzTraP2 interpolated the bands from 819 irreducible k-points. The sums over the Fermi surface are at 300 K, without spin–orbit coupling. The plasma frequency is Drude's, unscreened. All electrons are taken to have one mean free path λ, which isn't calculated. Correlations that make electrons heavier are left out."], "values": {"plasma_frequency_eV": 6.02, "rms_fermi_velocity_1e5_m_per_s": 4.47, "resistivity_times_mean_free_path_1e-16_ohm_m2": 7.35}, "structure": {"cell": {"a": 3.872}, "sites": [["Pd", "3c", 0, 0.5, 0.5], ["Zn", "1a", 0, 0, 0]], "relaxed_in": "r²SCAN", "starting_structure": "a calculated one from the Materials Project"}, "ground_state": {"method": "r²SCAN", "program": "dft", "energy_above_hull_meV_per_atom": 47, "magnetic_order": "none"}, "notes_on_the_results": {"notes": ["On their own k-mesh, these sums have 1.01 states per eV and atom at the Fermi level.", "The remaining notes are on the crystal's structure and ground state.", "Another structure of this formula, one from the Materials Project in space group I4/mmm, lies 23 meV per atom below the crystal."]}, "run_times": {"this_property": ["r²SCAN single point with band energies, 7 runs (4 atoms, 686 k-points): from 10 s (bands at 60 k-points) to 22 s (bands at 320 k-points) on 4 vCPUs (Intel Xeon), summing to 1.7 min.", "BoltzTraP2, band interpolation and Boltzmann transport, 4 runs (4 atoms, 6 bands): from 14 s (60 irreducible k-points) to 25 s (819 irreducible k-points) on 4 vCPUs (Intel Xeon), summing to 73 s.", "Together these used 12 vCPU-minutes."]}}